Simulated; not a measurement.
{"formula": "Ni5RhSe8", "space_group": "F-43m", "property": "Bader charges", "method": {"name": "r²SCAN, with Bader's analysis of the density", "program": "our DFT code", "known_error": "In our tests on over 100 crystals, our DFT code's and VASP's mean charges of an element differed by 0.01 e in the median, and by about 0.3 e at most, in perchlorates, where our DFT code's match a calculation with all the electrons."}, "notes": ["Sites are numbered by element in the order of the structure's list, and are given only where an element's atoms differ by 0.05 e or more.", "A Bader charge is not an oxidation state: in a salt it's usually smaller, and in an alloy it also counts how the atoms share the space.", "Our own script averages the atoms' charges, and gives any maximum of the density on a bond between two like atoms of a non-metal or metalloid to those atoms.", "Electrons between the atoms, as in an electride, count as an atom's unless the density has a maximum there."], "caution": "The crystal's structure or ground state is in some doubt; see the notes after the results.", "structure": {"cell": {"a": 10.002}, "sites": [["Ni", "4a", 0, 0, 0], ["Ni", "16e", 0.6255, 0.6255, 0.6255], ["Rh", "4c", 0.25, 0.25, 0.25], ["Se", "16e", 0.3863, 0.3863, 0.3863], ["Se", "16e", 0.8667, 0.8667, 0.8667]], "relaxed_in": "r²SCAN", "starting_structure": "a calculated one from the Alexandria database"}, "values": {"mean_charges_e": {"Ni": 0.47, "Rh": 0.14, "Se": -0.31}, "charges_of_unlike_sites_e": {"Ni1": 0.38, "Ni2": 0.5, "Se1": -0.26, "Se2": -0.37}, "mean_basin_volumes_Å3": {"Ni": 11.3, "Rh": 20.1, "Se": 21.7}}, "ground_state": {"method": "r²SCAN", "program": "our DFT code", "energy_above_hull_meV_per_atom": 36, "magnetic_order": "ferrimagnetic", "kind_of_order_is_decided_in_this_method": false}, "notes_on_the_results": {"notes": ["The remaining notes are on the crystal's structure and ground state.", "The magnetic order is undecided, since the lowest states are too close to rank with confidence. DFT often gives a metal weak moments that the real one lacks, so this one's may not be real."]}, "run_times": {"this_property": ["Our DFT code, r²SCAN single point with Bader charges (14 atoms, 7×7×7 k-mesh, spin-polarised): 4.0 min on 4 vCPUs (Intel Xeon)."]}}